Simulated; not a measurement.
{"property": "adsorption energy", "adsorbate": "benzotriazole", "adsorbate_name": "benzotriazole", "adsorbate_formula": "C6H5N3", "surface": "amorphous SiO₂ with 4.1 OH per nm²", "series": ["Adsorption of aromatic rings on amorphous SiO₂ with 4.1 OH per nm², changing the ring", "Adsorption of benzotriazole on hydroxylated amorphous oxides, changing the oxide", "Adsorption of benzotriazole on hydroxylated SiO₂, changing its form and face", "Adsorption of benzotriazole on the metals, nitrides and oxides that meet in selective deposition, changing the surface", "Adsorption of benzotriazole on amorphous SiO₂, changing how the surface is ended"], "definition": "The energy of the slab with one adsorbate, less those of the relaxed clean slab and the free adsorbate, so that a negative one means binding. It has no zero-point, thermal or spin–orbit term.", "method": "Plane-wave PAW DFT, with a dipole correction and Gaussian smearing of 0.01 eV, extrapolated to none. r²SCAN+rVV10 relaxed the slabs at a cutoff of 570 eV with the Γ point. rev-vdW-DF2, RPBE-D3, HSE06-D3 and ωB97M-V are self-consistent single points on those structures, at 510 eV (570 for ωB97M-V). D3 is the dftd3 library's, with zero damping for RPBE and Becke–Johnson damping for HSE06. The free adsorbate is in a box, at Γ, relaxed from a conformer that the learned potential OrbMol chose. The DFT code's cutoffs are the middle of a smooth edge, and its single points have its search for lower electronic states. The slab's runs have no spin, and that with the adsorbate was tested for a magnetic state.", "slab": "The slab was cut from a glass that the learned potential PET-MAD-S 1.6 quenched from the melt, and that r²SCAN+rVV10 relaxed to zero stress. Its lower part is held, and the cut bonds there are capped with H or OH. That potential chose which silanols to condense, and annealed the top, and r²SCAN+rVV10 then chose among several forms. Its cell has 60 O, 29 Si and 12 H, and one adsorbate on one side, which is 0.69 per nm².", "search": "The learned potential PET-MAD with D3 and another learned potential proposed poses from 240 starts and 54 further moves. DFT took a few steps in 10 trials, and went on to relax 4. The search was for the whole molecule, and didn't look for its reactions, whose products may lie much lower. Starts were put in contact, so a barrier may lie between the gas and a structure here.", "known_errors": "Against 14 measured energies of small molecules on hydroxylated silica, r²SCAN+rVV10 failed our check. It missed them by 0.51 eV on average (95% of their mean), mostly binding too strongly, and changes between like cases by 0.30 eV (326%). The other methods' errors in the energies were 83% in rev-vdW-DF2, 78% in RPBE-D3, 101% in HSE06-D3 and 93% in ωB97M-V. All but one of those cases set a powder against the best site of a small patch of glass, which has deep hollows and strained Si. They leave out additions across a Si–O bond, by a rule made after the first results. On quartz, the one crystal, r²SCAN+rVV10's error was 5%. In 76 adsorptions of molecules on silicon and, less often, its oxide and nitride, mostly weak ones, the mean differences from our values corrected to CCSD(T) were 8% (0.05 eV) for r²SCAN+rVV10, 10% for rev-vdW-DF2, 12% for ωB97M-V, 15% for RPBE-D3 and 17% for HSE06-D3. In 70 random cases, two searches that were at least as thorough as this one differed by over 0.05 eV in five (by up to 1.2 eV, or about 50%), and in a sixth only one of them found a minimum with the molecule whole. So a lower structure is missed in a few per cent or more. In 25 cases, 1.3 to 2 times the area moved the energy by 0.02 eV on average (1%), and 0.19 at most. In 27 cases on nine crystalline faces, a slab half as thick again moved it by 0.01 eV on average (1%) and 0.08 at most, but on rutile TiO₂(110) the thickness moved it by up to 0.3 eV (12%). ", "notes": ["This is one patch of 1.5 nm² of one glass, whose sites differ from each other and from other patches'. It has strained small rings, and hollows about 5 Å deep.", "The energies here count from a higher, metastable form."], "adsorption_energy_eV": {"r²SCAN+rVV10": -1.44, "rev-vdW-DF2": -1.39, "RPBE-D3": -1.33, "HSE06-D3": -1.55, "ωB97M-V": -1.43}, "agreement": "The 5 functionals agree on the sign. They span 0.22 eV, or 15% of r²SCAN+rVV10's value.", "log10_of_the_desorption_rate_per_s": {"about": "Only an estimate, which takes the binding energy for the barrier. Its prefactor of 1e16 per second is assumed, and could be off by two or three powers of ten. Each 0.1 eV of error in the energy is about another, and r²SCAN+rVV10 mostly binds too strongly, so the true rate is probably higher, and may lie outside the range. A reaction may come first.", "150 °C": {"r²SCAN+rVV10": -1, "range_over_the_functionals": [-2, 0]}, "300 °C": {"r²SCAN+rVV10": 3, "range_over_the_functionals": [2, 4]}}, "in_r²SCAN+rVV10": {"geometry": {"about": "A bond here is a distance within 0.4 Å of the sum of two covalent radii, or 0.3 Å with H.", "binding": "No atom of it is within bonding distance of the surface. It accepts 2 hydrogen bonds.", "hydrogen_bonds_ang": [{"surface O–H···N": 1.69}, {"surface O–H···N": 1.8}], "height_of_its_lowest_C_over_the_outermost_O_ang": -1.55, "its_most_changed_bonds_free_and_adsorbed_ang": {"N–N": [[1.359, 1.34], [1.288, 1.295]]}, "largest_move_in_the_slab_but_for_H_ang": {"O": 0.25}, "shortest_distance_to_its_periodic_images_ang": 7.23}, "parts_of_the_energy_eV": {"straining_the_slab": 0.24, "straining_the_adsorbate": 0.03, "joining_the_two_in_those_shapes": -1.71}, "rVV10's_term_within_the_whole_eV": -0.54, "bader_charges_e": {"net_on_the_adsorbate's_atoms": 0.1, "at_its_closest_bonds_before_and_after": {"adsorbate N (which had bonds to 1 C and 1 N)": [-0.53, -0.62], "surface H (which had bonds to 1 O)": [0.62, 0.65], "adsorbate N (which had bonds to 2 N)": [-0.05, -0.1]}}, "dipole_of_the_free_adsorbate_debye": 4.06, "shift_of_the_vacuum_level_on_adsorption_eV": 0.33, "other_relaxed_structures": [{"binding": "No atom of it is within bonding distance of the surface. It accepts 2 hydrogen bonds.", "energy_from_the_same_zero_eV": -1.4}, {"binding": "No atom of it is within bonding distance of the surface. It donates 1 hydrogen bond and accepts 1 hydrogen bond.", "energy_from_the_same_zero_eV": -1.22}], "structure": {"about": "In Å, from the slab's nearest atom, with z along the outward normal.", "cell_ang": [[12.048, 0.0, 0.0], [-0.184, 12.041, 0.0], [0.0, 0.0, 32.0]], "adsorbate": ["C 4.48 0.92 -0.75", "C 5.07 -0.12 -1.51", "C 4.48 -1.36 -1.63", "C 3.25 -1.52 -0.99", "N 2.36 -2.54 -0.90", "N 1.27 -2.15 -0.23", "N 1.41 -0.92 0.15", "C 2.63 -0.47 -0.28", "C 3.26 0.76 -0.13", "H 5.02 1.85 -0.67", "H 6.01 0.05 -2.01", "H 4.93 -2.16 -2.21", "H 2.42 -3.48 -1.25", "H 2.80 1.56 0.44"], "nearest_atoms_of_the_slab": ["H 0.00 0.00 0.00", "H -0.06 -3.36 -0.27", "O 7.34 2.58 -0.92", "O 7.37 -2.14 -2.74", "O 3.13 -5.27 -2.96", "O 8.13 1.17 -3.08", "O 6.45 -4.13 -1.30", "O -0.79 0.52 -0.32", "O -0.54 -4.18 -0.51", "H 7.80 -1.16 -0.20", "O 2.15 -2.97 -4.04", "H 7.30 3.53 -1.13", "O 8.57 0.28 -0.61", "Si 8.47 1.62 -1.53", "Si 7.64 -3.03 -1.38", "O 0.38 2.89 -0.83", "Si 2.19 -4.61 -4.13", "O 2.17 2.32 -2.58", "O 1.89 -0.32 -3.61", "O 7.58 -2.10 -0.08", "Si 1.37 3.58 -1.90", "O 0.71 -5.15 -3.89", "Si 7.83 -2.46 -4.26", "O 6.59 3.10 -3.77", "O 2.49 4.63 -1.38", "Si 3.76 -6.63 -2.30", "Si 7.85 2.19 -4.29", "O -1.12 -3.07 -2.85"]}}, "orbital_levels_from_the_vacuum_eV": {"about": "A thin slab's edges differ from a thick crystal's, and may be those of either face. An empty level within 1.2 eV of the vacuum is left out.", "r²SCAN+rVV10": {"clean_slab_over_the_whole_zone": {"highest_filled": -8.15, "lowest_empty": -1.94}, "free_adsorbate": {"highest_filled": -6.32, "lowest_empty": -2.14}, "with_the_adsorbate_on_the_mesh": {"highest_filled": -7.06, "lowest_empty": -3.22, "shares_of_those_on_the_adsorbate": [0.96, 0.96]}}, "HSE06": {"clean_slab_over_the_whole_zone": {"highest_filled": -9.09, "lowest_empty": -1.75}, "free_adsorbate": {"highest_filled": -6.76, "lowest_empty": -1.8}, "with_the_adsorbate_on_the_mesh": {"highest_filled": -7.45, "lowest_empty": -2.81, "shares_of_those_on_the_adsorbate": [0.97, 0.96]}}}, "runs_below": "They are those on the slab with its adsorbate, and any that ran out of memory. The references' had like inputs, and are left out with their warnings. The first steps were stopped after six on purpose, which the DFT code can call a failure.", "run_times": ["relaxations with a learned potential, and not DFT (115 atoms): 64 s on one shared H100.", "search for poses with the learned potential PET-MAD-S 1.6.0 and D3 (115 atoms): 1,680 s on 16 vCPUs (Intel Xeon).", "r²SCAN+rVV10 first steps from several poses in the DFT code, 3 runs (115 atoms): 196 to 215 s each on 8 vCPUs (AMD EPYC, Intel Xeon).", "r²SCAN+rVV10 relaxation, 4 runs (115 atoms): 192 to 269 s each on 8 vCPUs (AMD EPYC).", "r²SCAN+rVV10 single point, 3 runs (115 atoms): 144 to 223 s each on 8 vCPUs (AMD EPYC).", "rev-vdW-DF2 and RPBE single points (115 atoms): 33 s on 8 vCPUs (AMD EPYC).", "HSE06 single point (115 atoms): 14 s on one H100.", "ωB97M-V single point (115 atoms): 20 s on one H200."]}